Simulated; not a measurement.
{"formula": "AcSiBr", "space_group": "R-3m", "property": "band gap", "method": {"name": "HSE06, without phonons or spin–orbit coupling, but for the values that name the coupling", "program": "dft", "known_error": "In our tests HSE06 closed several narrow gaps, of up to 0.3 eV, and an optical one of 0.75 eV. A zero can also be false where the real crystal has a lower symmetry."}, "notes": ["The calculation keeps the crystal's symmetry, so it could miss a gap that needs orbitals or charges to order, or atoms to pair."], "values": {"band_gap_eV": 0.0, "band_gap_with_spin_orbit_eV": 0.0}, "structure": {"cell": {"a": 4.29, "c": 33.822}, "sites": [["Ac", "6c", 0, 0, 0.0635], ["Si", "6c", 0, 0, 0.3356], ["Br", "6c", 0, 0, 0.2112]], "relaxed_in": "r²SCAN+rVV10", "starting_structure": "a calculated one from the Alexandria database"}, "ground_state": {"method": "r²SCAN+rVV10", "program": "dft", "energy_above_hull_meV_per_atom": 38, "band_gap_eV": 0.0, "band_gap_with_spin_orbit_eV": 0.0, "magnetic_order": "none"}, "notes_on_the_results": {"notes": ["When HSE06 is made self-consistent with spin–orbit coupling, there is still no gap."]}, "run_times": {"this_property": ["HSE06 single point with band energies (6 atoms, 100 k-points, bands at 7 k-points): 26 s on 16 vCPUs (Intel Xeon).", "r²SCAN+SOC single point with band energies (6 atoms, 169 k-points, with a search for the band edges over many further k-points): 2.8 min on 16 vCPUs (Intel Xeon).", "HSE06+SOC single point with band energies (6 atoms, 100 k-points, bands at 5 k-points): 69 min on 32 vCPUs (Intel Xeon).", "r²SCAN single point, 2 runs (6 atoms): 9 s (64 k-points) and 31 s (675 k-points) on 4 vCPUs (Intel Xeon).", "r²SCAN single point with band energies (6 atoms, 338 k-points, bands at 144 k-points): 53 s on 4 vCPUs (Intel Xeon).", "Together these used 38 vCPU-hours."]}}